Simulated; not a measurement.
{"formula": "Zn2PN3", "space_group": "Cmc2_1", "property": "Raman spectrum", "method": {"name": "harmonic modes at Γ, from force constants, Born charges and Raman tensors by perturbation theory in r²SCAN, with Placzek's formula for a powder's areas at 532 nm and 300 K, off resonance", "program": "The DFT code, with our own scripts for the modes, their symmetries and their areas", "known_error": "In our tests on 40 insulators, half of 110 measured Raman lines were met within 1.4%, and nine in ten within 7%; the line of largest area was the one that is measured strongest in 8 of 10 crystals (whose spectra we took from memory), and no efficiency was set against a measured one."}, "notes": ["Strongest means of largest area. Widths aren't calculated, and a narrow line may stand taller.", "Stability away from Γ wasn't calculated.", "The remaining notes are on the crystal's structure and ground state.", "The gap in r²SCAN is typically 20 to 30% too narrow, by our tests."], "values": {"lines_allowed_by_symmetry": 33, "strongest_line_cm-1": 991, "strongest_line_percent_of_area": 49, "strongest_line_efficiency_1e-9_per_cm_per_sr": 78, "total_efficiency_1e-9_per_cm_per_sr": 160, "lines": [{"frequency_cm-1": 131, "symmetry": "A2", "area_percent_of_strongest": 5, "kinetic_energy_and_motion": "Zn 91%"}, {"frequency_cm-1": 198, "symmetry": "A2", "area_percent_of_strongest": 9, "kinetic_energy_and_motion": "Zn 94%"}, {"frequency_cm-1": 199, "symmetry": "A1", "area_percent_of_strongest": 5, "kinetic_energy_and_motion": "Zn 98%"}, {"frequency_cm-1": 264, "symmetry": "A1", "area_percent_of_strongest": 20, "kinetic_energy_and_motion": "P 40%, Zn 34%, N 27%"}, {"frequency_cm-1": 388, "symmetry": "A2", "area_percent_of_strongest": 9, "kinetic_energy_and_motion": "N 45%, P 40%"}, {"frequency_cm-1": 412, "symmetry": "A1", "area_percent_of_strongest": 9, "kinetic_energy_and_motion": "N 54%, P 34%"}, {"frequency_cm-1": 611, "symmetry": "A1", "area_percent_of_strongest": 10, "kinetic_energy_and_motion": "N 68%, P 31%; stretches P–N"}, {"frequency_cm-1": 869, "symmetry": "B2", "area_percent_of_strongest": 1, "kinetic_energy_and_motion": "N 77%, P 23%; stretches P–N"}, {"frequency_cm-1": 974, "symmetry": "B1", "area_percent_of_strongest": 10, "kinetic_energy_and_motion": "N 67%, P 33%; stretches P–N"}, {"frequency_cm-1": 991, "symmetry": "A1", "area_percent_of_strongest": 100, "kinetic_energy_and_motion": "N 82%, P 18%; stretches P–N"}], "other_lines_cm-1": [141, 160, 167, 179, 202, 212, 291, 303, 435, 481, 505, 526, 532, 557, 567, 601, 623, 640, 649, 708, 852, 943, 976], "optical_modes_by_where_symmetry_allows_them": {"Raman": "8A2", "Raman and infrared": "9A1 + 7B1 + 9B2"}, "mean_electronic_permittivity": 5.03}, "structure": {"cell": {"a": 9.329, "b": 5.448, "c": 4.931}, "sites": [["Zn", "8b", 0.1649, 0.1593, 0], ["P", "4a", 0, 0.3401, 0.4871], ["N", "4a", 0, 0.3811, 0.8335], ["N", "8b", 0.1445, 0.1958, 0.4043]], "relaxed_in": "r²SCAN", "starting_structure": "a calculated one from the Materials Project"}, "ground_state": {"method": "r²SCAN", "program": "dft", "energy_above_hull_meV_per_atom": 0, "magnetic_order": "none"}, "notes_on_the_results": {"notes": ["Of the 33 lines, 10 are described in full. What is described has about 87% of the area, and takes in the 8 strongest.", "Polar modes are given at their transverse frequencies, with only the Raman area that is scattered near those. Their longitudinal and oblique waves scatter at other frequencies, up to 1095 cm⁻¹, and are left out of the lines, the total and the shares."]}, "run_times": {"this_property": ["r²SCAN DFPT Γ-point phonons, permittivity and Born charges with their ground state (12 atoms, 72 k-points, 288-point k-mesh for the field's response in a reduced basis): 2.0 min on 16 vCPUs (AMD EPYC).", "r²SCAN DFPT Raman tensors and χ⁽²⁾ with their ground state (12 atoms, 36 k-points, 8×8×8 k-mesh for the field's response in a reduced basis): 9.9 min on 16 vCPUs (AMD EPYC).", "Together these used 3.2 vCPU-hours."]}}